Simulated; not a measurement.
{"formula": "C15H12N4S", "space_group": "P-1", "property": "refractive index and optical absorption", "method": {"name": "r²SCAN+rVV10 by independent particles, moved to HSE06's gap, without excitons, local fields, phonons or spin–orbit coupling", "program": "dft", "known_error": "In our tests on three crystals of molecules or rare-gas atoms the refractive index was 6 to 9% too high, partly because their relaxed cells are denser than the measured ones."}, "notes": ["Local fields, which are strong in a molecule or a molecular ion, would lower the index most along its bonds, and can halve the birefringence.", "The onsets rest on HSE06's gap, which is too narrow in such crystals, and leave out excitons, which lower a real edge and so take back much of that error, or reverse it. In our two tests, that gap lay 0.3 and 0.4 eV above the measured edge of absorption.", "Coordinates of k are in the reciprocal axes of the conventional cell.", "The remaining notes are on the crystal's structure and ground state.", "In a crystal of molecules, the gap in r²SCAN+rVV10 was typically 35 to 45% narrower than by G₀W₀ in our tests."], "values": {"refractive_index_at_long_wavelengths": 1.83, "electronic_permittivity": 3.33, "refractive_index_at_589_nm": 1.89, "refractive_index_at_589_nm_by_polarisation": {"at 27° from b": 1.64, "at 54° from a": 1.82, "at 18° from c": 2.18}, "birefringence_at_long_wavelengths": 0.45, "birefringence_at_589_nm": 0.54, "abbe_number": 16, "onset_of_direct_absorption_at_1_per_μm_eV": 3.34, "onset_above_band_gap_eV": 0.03, "onset_of_direct_absorption_at_10_per_μm_eV": 4.16, "direct_absorption_at_589_nm_per_μm": 0, "efficiency_of_an_ideal_solar_cell_0.5_μm_thick_by_direct_absorption_percent": 1.7}, "structure": {"cell": {"a": 8.442, "b": 9.465, "c": 9.695, "alpha": 70.33, "beta": 90.54, "gamma": 68.06}, "sites": [["C", "2i", 0.0151, 0.3176, 0.295], ["C", "2i", 0.0295, 0.1437, 0.1454], ["C", "2i", 0.0295, 0.806, 0.7447], ["C", "2i", 0.059, 0.6889, 0.3835], ["C", "2i", 0.1244, 0.6614, 0.2591], ["C", "2i", 0.1363, 0.8708, 0.6549], ["C", "2i", 0.1538, 0.5786, 0.5209], ["C", "2i", 0.2626, 0.4388, 0.7651], ["C", "2i", 0.2794, 0.5298, 0.2716], ["C", "2i", 0.3077, 0.4452, 0.5335], ["C", "2i", 0.3592, 0.0347, 0.8473], ["C", "2i", 0.3739, 0.4185, 0.4098], ["C", "2i", 0.4363, 0.0394, 0.3098], ["C", "2i", 0.4771, 0.7889, 0.2539], ["C", "2i", 0.4855, 0.0637, 0.7584], ["H", "2i", 0.0022, 0.9473, 0.8783], ["H", "2i", 0.0595, 0.207, 0.6278], ["H", "2i", 0.058, 0.3874, 0.1999], ["H", "2i", 0.1104, 0.1948, 0.0772], ["H", "2i", 0.0532, 0.7454, 0.1504], ["H", "2i", 0.1195, 0.2551, 0.3893], ["H", "2i", 0.3269, 0.5149, 0.1716], ["H", "2i", 0.3444, 0.0166, 0.382], ["H", "2i", 0.3773, 0.7836, 0.3239], ["H", "2i", 0.4312, 0.7971, 0.1448], ["H", "2i", 0.4649, 0.1453, 0.2951], ["H", "2i", 0.4949, 0.317, 0.4202], ["N", "2i", 0.1289, 0.5703, 0.664], ["N", "2i", 0.2231, 0.9195, 0.5777], ["N", "2i", 0.2535, 0.0119, 0.9155], ["N", "2i", 0.3702, 0.362, 0.6833], ["S", "2i", 0.2891, 0.3863, 0.9479]], "relaxed_in": "r²SCAN+rVV10", "starting_structure": "a measured one from the Crystallography Open Database"}, "ground_state": {"method": "r²SCAN+rVV10", "program": "dft", "energy_above_hull_meV_per_atom": 272, "magnetic_order": "none"}, "notes_on_the_results": {"notes": ["Every transition is moved up by 0.79 eV, which makes the least direct gap 3.33 eV, as in HSE06. The band gap in HSE06 is 3.30 eV, and without phonons nothing is absorbed between the two.", "The transition across r²SCAN+rVV10's least direct gap, at the zone-boundary point k = (0, 0.5, 0), is forbidden or nearly so: its Kane energy 2|p|²/m is under 0.01 eV. The first transition at that point whose mean Kane energy is 1 eV or more lies 1.04 eV higher.", "Some polarisation reaches 1 per μm at 3.33 eV, and at 3.89 eV all of them do, a spread of 0.56 eV. The first polarisation lies at 25° from c and the last at 19° from a, 65° apart.", "Up to 10 eV, the mean ε₂, smoothed by 0.1 eV, has 5 peaks, of which the lowest in energy and the most prominent are 6.3 at 4.3 eV, 4.3 at 5.2 eV, 3.8 at 6.2 eV and 3.2 at 9.0 eV.", "The remaining notes are on the crystal's structure and ground state.", "Its volume ends 7% smaller than in the measured structure from which it began. The calculation leaves out thermal and zero-point expansion."]}, "run_times": {"this_property": ["HSE06 single point with band energies (64 atoms, 18 k-points, bands at 6 k-points): 43 s on 32 vCPUs (Intel Xeon).", "r²SCAN+rVV10 single point with independent-particle optics (64 atoms, 36 k-points, 257 bands, k·p interpolation between the k-points): 60 s on 16 vCPUs (Intel Xeon).", "r²SCAN+rVV10 single point with independent-particle optics (64 atoms, 36 k-points, 1 k-point for the optics, 91 empty bands): 1.8 min on 16 vCPUs (Intel Xeon).", "Together these used 67 vCPU-minutes."]}}